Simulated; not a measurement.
{"formula": "LaVO4", "space_group": "P2_1/c", "property": "point defect", "of": {"defect": "Cr on V's site"}, "method": {"name": "HSE06 supercell at one k-point, with the atoms held where r²SCAN left them after a search in PBEsol, and corrected for its size", "program": "VASP 6.6.1, with our DFT code for the band gap and the permittivities, and pydefect 0.10.1 for the correction", "known_error": "Twelve levels of V to Ni in five semiconductors, none an oxide or halide, lay 0.2 eV too near the valence band on average and up to 0.75."}, "notes": ["Charges from +1 to −1 were calculated, in a supercell of 72 atoms whose images lie 9.9 Å apart. There, at one mean-value k-point, away from Γ, VASP relaxed 14 defect structures with PBEsol, and then, with r²SCAN, the best at each charge that the defect held. A relaxation stops, often at its first step in the second functional, once it is predicted to gain under 4 meV more in the first or 8 meV in the second, and that gain is counted. One that runs out of steps may have up to 50 meV left. The size correction (after Kumagai and Oba) uses a static permittivity of 13.4 to 18.7 by axis.", "Where Cr has a partly filled d or f shell, its levels are less sure, since its structures and spins come from semilocal functionals, and a hybrid too can misplace such a shell.", "Only the nearest neighbours are listed, so longer bonds may be left out.", "In such a compound of V, HSE06's gap may be too wide as well as too narrow, and the levels' depths err with it.", "The remaining notes are on the crystal's structure and ground state.", "A real form can lie above another if it is made at high pressure or temperature. DFT can also misrank two forms, as r²SCAN puts rutile above anatase, and hcp Co above bcc.", "In our tests on thirteen oxides of pentavalent V, the gap in r²SCAN was from 13% narrower than the measured one to 30% wider, and more often wider."], "caution": "The crystal's structure or ground state is in some doubt; see the notes after the results.", "structure": {"cell": {"a": 6.724, "b": 7.29, "c": 8.4, "beta": 125.73}, "sites": [["La", "4e", 0.1756, 0.1564, 0.2781], ["V", "4e", 0.3138, 0.6649, 0.1988], ["O", "4e", 0.1116, 0.6562, 0.6141], ["O", "4e", 0.1814, 0.0016, 0.7541], ["O", "4e", 0.3424, 0.6054, 0.0181], ["O", "4e", 0.391, 0.2202, 0.1183]], "relaxed_in": "r²SCAN", "starting_structure": "a measured one from the Crystallography Open Database"}, "values": {"host_band_gap_eV": 5.15, "stable_charges": [1, 0, -1], "transition_levels": [{"charges": "+1/0", "above_valence_band_eV": 2.46, "below_conduction_band_eV": 2.69}, {"charges": "0/-1", "above_valence_band_eV": 3.09, "below_conduction_band_eV": 2.06}]}, "ground_state": {"method": "r²SCAN", "program": "our DFT code", "energy_above_hull_meV_per_atom": 10, "magnetic_order": "none"}, "notes_on_the_results": {"notes": ["VASP then ran HSE06 on three of the defect's structures and on the perfect cell, with the atoms held. Those are the states that were stable in r²SCAN or might become so, with any other spin that lay lowest in PBEsol but that neither of the two could hold, and the hybrid hasn't tested any other charge. The valence-band top is the perfect cell's highest level, moved by r²SCAN's step from its k-point to the true top, and the gap of 5.2 eV is HSE06's by our DFT code.", "As the Fermi level rises through the gap, the defect's charge goes from +1 to 0, then −1. (+1/0) lies 2.46 eV above the valence-band top and 2.69 eV below the conduction-band bottom. (0/−1) lies 3.09 eV above the valence-band top and 2.06 eV below the conduction-band bottom.", "Counting from the valence-band top, the study from r²SCAN's energies, in the same gap, has (+1/0) at 2.85 eV; (0/−1) at 3.44 eV.", "At a charge of +1, it has 4 O at 1.64 Å, where V had 4 O at 1.69 to 1.72 Å. At a charge of 0, with one unpaired electron and 98% of the atoms' spin on one Cr, it has 4 O at 1.70 Å, where V had 4 O at 1.69 to 1.72 Å. At a charge of −1, with two unpaired electrons and 95% of the atoms' spin on one Cr, it has 4 O at 1.76 Å, where V had 4 O at 1.69 to 1.72 Å.", "The remaining notes are on the crystal's structure and ground state.", "The crystal lies 10 meV per atom above another structure of this formula, one from the Materials Project in space group I4_1/amd."]}, "run_times": {"this_property": ["Our DFT code, r²SCAN single point (24 atoms, 36 k-points): 26 s on 4 vCPUs (Intel Xeon).", "Our DFT code, HSE06 single point with band energies (24 atoms, 20 k-points, bands at 3 k-points): 2.5 min on 16 vCPUs (AMD EPYC).", "Our DFT code, r²SCAN single point with band energies (24 atoms, 60 k-points, bands at 4 k-points): 11 s on 16 vCPUs (AMD EPYC).", "Our DFT code, r²SCAN DFPT Γ-point phonons, permittivity and Born charges with their ground state (24 atoms, 36 k-points, further k-points of its own for the field's response): 1.7 min on 16 vCPUs (AMD EPYC).", "pydefect, finite-size charge corrections, 15 runs: 2 to 4 s each on 4 vCPUs, summing to 40 s.", "Its runs, timed or not, include those on the perfect crystal, and the semilocal search for the defect's structures."]}}